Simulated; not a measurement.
{"material": "amorphous Nb₀.₆Si₀.₄O₂.₃ on Ge", "family": "amorphous insulators on silicon, germanium and other cubic channels", "design": {"channel": "Ge", "host": "Nb", "guest": "Si", "share": 0.4, "nitrogen": 0}, "what": "one periodic stack of amorphous Nb₀.₆Si₀.₄O₂.₃ and Ge(001), with two interfaces", "formula": "Nb24Ge88O108Si16", "method": "A stack is periodic, with two abrupt interfaces on Ge(001), and has no native oxide, interlayer, hydrogen or fixed charge. The insulator has just enough extra anions to take the electrons of the faces' cut bonds. The insulator was melted and quenched between the faces by the learned potential PET-MAD, with every mass set to 25 u, under restraints that keep the channel whole, its back bonds free of anions, the anions apart and the film unpolarised. Then r²SCAN relaxed it for up to about eight steps at one k-point, with the channel's inner planes held, and lined up the two sides by the potentials at their atoms. The insulator's edges are medians over 6 cells of the glass alone, which PET-MAD quenched and r²SCAN relaxed. They are from PBE0 with 1/ε∞ of exact exchange, in one snapshot of PET-MAD's zero-point and 300 K vibrations. The channel's edges are HSE06's at r²SCAN's lattice, with the valence edge raised as spin–orbit coupling raises r²SCAN's. The code is our DFT code, but for the channel's lattice and spin–orbit shift and the glass's ε∞, which are VASP's.", "check_against_measurements": {"summary": "This method failed its check, against internal photoemission from one group on 12 channels and photoemission from seven groups on silicon. Between channels, a change in the insulator's conduction edge over the channel's valence edge was 0.68 eV off (root mean square), where 0.5 was allowed and predicting no change gives 0.70. A change of insulator was 0.69 eV off for electrons, against 0.64, and 0.87 for holes, against 0.92. Without silica, both were about twice as far off as predicting no change. Against internal photoemission, the conduction edges of insulators other than silica lay 0.5 eV too low on silicon, on average, and 0.5 eV too high on germanium. Barriers for holes were 0.7 eV too high on average, and Al₂O₃'s and HfO₂'s on silicon 0.9 to 2.3 eV too high. Nine of the alloy channels weren't compared, SiGe among them. The channel's gap, which the barrier for electrons subtracts, is unchecked, as are the density, the permittivity and the bonds.", "properties": {}}, "caveats": ["The potential feels no long-range field, and it sets where the ions near the interface end up, and so the interface's dipole. Melting eight pairs again in r²SCAN moved their mean barriers by up to 0.7 eV, and the standard errors leave that out.", "A stack has a gap if r²SCAN gives it over 0.3 eV at its one k-point. The others are averaged in, and the mean is unsound if they are the majority.", "By our own rule, a cell is partly crystallised if its cations' strongest Bragg peak is over half a perfect crystal's. Glassy ones have 0.15 to 0.4 of it, and some lie between.", "The hybrid's gaps of these glasses can miss those of real films by about 2 eV either way. Silica's is 9.9 eV against a measured 8.9 (Afanas'ev and Stesmans, 2000)."], "this_stack": {"electron_barrier_ev": 1.726, "hole_barrier_ev": 3.794, "r2scan_gap_at_one_k_point_ev": 0.061}, "mean_of_all_stacks": {"electron_barrier_ev": 1.628, "hole_barrier_ev": 3.892, "percent_with_a_gap": 80.0}, "partly_crystallised": false, "strongest_bragg_peak_of_the_cations": 0.205, "mean_atom_of_the_channel_faces": {"bonds_to_insulator_anions": 2.125, "bonds_to_insulator_cations": 0.0, "bonds_along_the_face": 0.0, "share_with_under_four_bonds": 0.062}, "largest_force_left_ev_angstrom": 0.422, "quench_ps": 13.8, "structure_from_learned_potential": {"lattice_angstrom": [[11.361, 0.0, 0.0], [0.0, 11.361, 0.0], [0.0, 0.0, 36.201]], "sites_fractional": [["Ge", 0.9759, 0.9779, 0.3949], ["Ge", 0.2822, 0.2795, 0.3997], ["Ge", 0.9712, 0.4757, 0.3941], ["Ge", 0.2616, 0.7514, 0.39], ["Ge", 0.487, 0.9688, 0.3874], ["Ge", 0.7584, 0.2684, 0.3827], ["Ge", 0.4856, 0.4995, 0.4095], ["Ge", 0.7629, 0.7797, 0.3898], ["Ge", 0.1252, 0.3701, 0.3575], ["Ge", 0.3768, 0.1322, 0.3572], ["Ge", 0.1256, 0.8777, 0.355], ["Ge", 0.3782, 0.6074, 0.3547], ["Ge", 0.6092, 0.393, 0.354], ["Ge", 0.8799, 0.1207, 0.3525], ["Ge", 0.6294, 0.8759, 0.3465], ["Ge", 0.8733, 0.6274, 0.3553], ["Ge", 0.005, 0.2489, 0.315], ["Ge", 0.2508, 0.0058, 0.3161], ["Ge", 0.0013, 0.7498, 0.3156], ["Ge", 0.2456, 0.4949, 0.3153], ["Ge", 0.5004, 0.2516, 0.3151], ["Ge", 0.7534, 0.0047, 0.3119], ["Ge", 0.4963, 0.742, 0.3139], ["Ge", 0.7482, 0.5041, 0.3148], ["Ge", 0.125, 0.125, 0.2746], ["Ge", 0.375, 0.375, 0.2746], ["Ge", 0.125, 0.625, 0.2746], ["Ge", 0.375, 0.875, 0.2746], ["Ge", 0.625, 0.125, 0.2746], ["Ge", 0.875, 0.375, 0.2746], ["Ge", 0.625, 0.625, 0.2746], ["Ge", 0.875, 0.875, 0.2746], ["Ge", 0.0, 0.0, 0.2354], ["Ge", 0.25, 0.25, 0.2354], ["Ge", 0.0, 0.5, 0.2354], ["Ge", 0.25, 0.75, 0.2354], ["Ge", 0.5, 0.0, 0.2354], ["Ge", 0.75, 0.25, 0.2354], ["Ge", 0.5, 0.5, 0.2354], ["Ge", 0.75, 0.75, 0.2354], ["Ge", 0.125, 0.375, 0.1961], ["Ge", 0.375, 0.125, 0.1961], ["Ge", 0.125, 0.875, 0.1961], ["Ge", 0.375, 0.625, 0.1961], ["Ge", 0.625, 0.375, 0.1961], ["Ge", 0.875, 0.125, 0.1961], ["Ge", 0.625, 0.875, 0.1961], ["Ge", 0.875, 0.625, 0.1961], ["Ge", 0.0, 0.25, 0.1569], ["Ge", 0.25, 0.0, 0.1569], ["Ge", 0.0, 0.75, 0.1569], ["Ge", 0.25, 0.5, 0.1569], ["Ge", 0.5, 0.25, 0.1569], ["Ge", 0.75, 0.0, 0.1569], ["Ge", 0.5, 0.75, 0.1569], ["Ge", 0.75, 0.5, 0.1569], ["Ge", 0.125, 0.125, 0.1177], ["Ge", 0.375, 0.375, 0.1177], ["Ge", 0.125, 0.625, 0.1177], ["Ge", 0.375, 0.875, 0.1177], ["Ge", 0.625, 0.125, 0.1177], ["Ge", 0.875, 0.375, 0.1177], ["Ge", 0.625, 0.625, 0.1177], ["Ge", 0.875, 0.875, 0.1177], ["Ge", 0.0022, 0.0003, 0.0756], ["Ge", 0.2427, 0.2588, 0.0796], ["Ge", 0.0078, 0.4924, 0.0788], ["Ge", 0.2563, 0.7422, 0.0768], ["Ge", 0.503, 0.0014, 0.0792], ["Ge", 0.7518, 0.2451, 0.0753], ["Ge", 0.501, 0.495, 0.0762], ["Ge", 0.7535, 0.7465, 0.0822], ["Ge", 0.1527, 0.4021, 0.0369], ["Ge", 0.3824, 0.1448, 0.0448], ["Ge", 0.1328, 0.8693, 0.0375], ["Ge", 0.3648, 0.6046, 0.0339], ["Ge", 0.6218, 0.3656, 0.0351], ["Ge", 0.8826, 0.128, 0.0332], ["Ge", 0.632, 0.8662, 0.0438], ["Ge", 0.8782, 0.6233, 0.0457], ["Ge", 0.0345, 0.2559, 0.9995], ["Ge", 0.2892, 0.991, 0.0079], ["Ge", 0.9799, 0.7563, 0.0035], ["Ge", 0.3076, 0.5041, 0.964], ["Ge", 0.4741, 0.2667, 0.9893], ["Ge", 0.773, 0.9631, 0.0011], ["Ge", 0.5279, 0.7231, 0.0028], ["Ge", 0.7438, 0.5187, 0.0047], ["O", 0.568, 0.8095, 0.5668], ["Si", 0.1831, 0.2059, 0.7023], ["Nb", 0.7708, 0.3301, 0.6517], ["O", 0.2448, 0.0495, 0.8412], ["Nb", 0.0179, 0.4331, 0.4879], ["O", 0.6173, 0.0127, 0.5361], ["O", 0.2139, 0.1721, 0.9083], ["O", 0.9973, 0.8106, 0.7866], ["O", 0.2473, 0.3174, 0.7222], ["O", 0.0299, 0.0448, 0.437], ["O", 0.1719, 0.5959, 0.8778], ["O", 0.6734, 0.2645, 0.501], ["O", 0.134, 0.1478, 0.9804], ["O", 0.5286, 0.132, 0.9713], ["Nb", 0.9209, 0.6605, 0.7898], ["O", 0.507, 0.6648, 0.636], ["O", 0.9789, 0.5098, 0.9094], ["O", 0.5525, 0.9496, 0.4313], ["Si", 0.6112, 0.1872, 0.8438], ["O", 0.8473, 0.3791, 0.408], ["O", 0.8702, 0.8753, 0.4108], ["O", 0.5568, 0.4312, 0.7542], ["Si", 0.2968, 0.8869, 0.5008], ["O", 0.0088, 0.6639, 0.9645], ["O", 0.2409, 0.1941, 0.4393], ["O", 0.8764, 0.0089, 0.8004], ["O", 0.1197, 0.3629, 0.8746], ["O", 0.7439, 0.3863, 0.6092], ["Nb", 0.5269, 0.899, 0.864], ["O", 0.7914, 0.5427, 0.7917], ["Nb", 0.9403, 0.0771, 0.6966], ["O", 0.7563, 0.7224, 0.6163], ["O", 0.4172, 0.4123, 0.8747], ["O", 0.0317, 0.162, 0.8374], ["O", 0.5141, 0.7762, 0.9539], ["O", 0.8357, 0.9771, 0.6602], ["O", 0.6402, 0.6217, 0.9889], ["Si", 0.1898, 0.7109, 0.6973], ["Si", 0.9026, 0.9063, 0.7708], ["Si", 0.4423, 0.6564, 0.6758], ["O", 0.8636, 0.4919, 0.671], ["O", 0.2047, 0.7847, 0.8313], ["Nb", 0.6153, 0.7774, 0.6159], ["O", 0.6716, 0.5847, 0.7248], ["Si", 0.5847, 0.4755, 0.7119], ["Nb", 0.2207, 0.4569, 0.7514], ["O", 0.5235, 0.253, 0.8144], ["Si", 0.2391, 0.9605, 0.7352], ["O", 0.8136, 0.0594, 0.4869], ["O", 0.929, 0.2538, 0.6513], ["O", 0.3982, 0.9199, 0.531], ["O", 0.5887, 0.048, 0.8469], ["O", 0.4589, 0.6279, 0.4376], ["Nb", 0.57, 0.4103, 0.9053], ["O", 0.155, 0.9783, 0.7721], ["Si", 0.0015, 0.2229, 0.5514], ["Si", 0.9121, 0.5958, 0.9389], ["O", 0.441, 0.7663, 0.8857], ["O", 0.0618, 0.6864, 0.6772], ["O", 0.1862, 0.457, 0.9376], ["O", 0.0699, 0.1424, 0.5209], ["O", 0.5912, 0.7145, 0.7758], ["O", 0.3036, 0.6853, 0.671], ["Si", 0.2444, 0.1618, 0.9516], ["Nb", 0.8429, 0.7964, 0.8765], ["O", 0.4286, 0.9133, 0.0008], ["O", 0.8307, 0.6921, 0.9179], ["Si", 0.0525, 0.1955, 0.636], ["Nb", 0.6325, 0.5572, 0.7829], ["O", 0.3302, 0.267, 0.966], ["O", 0.0498, 0.185, 0.7183], ["O", 0.2849, 0.2773, 0.8273], ["O", 0.8297, 0.717, 0.8333], ["Si", 0.1131, 0.6963, 0.8516], ["O", 0.5518, 0.578, 0.9112], ["O", 0.4629, 0.5262, 0.6939], ["O", 0.5577, 0.4985, 0.8254], ["O", 0.3764, 0.389, 0.4189], ["O", 0.6495, 0.3829, 0.6863], ["O", 0.7512, 0.2465, 0.9612], ["O", 0.008, 0.3584, 0.5358], ["O", 0.6654, 0.733, 0.4244], ["Si", 0.118, 0.4818, 0.8992], ["Si", 0.4638, 0.6853, 0.9209], ["O", 0.2243, 0.0029, 0.4876], ["O", 0.9856, 0.3114, 0.9569], ["O", 0.2038, 0.7817, 0.5123], ["O", 0.3984, 0.8354, 0.3972], ["Nb", 0.1767, 0.2101, 0.8582], ["O", 0.8641, 0.1769, 0.5538], ["O", 0.1686, 0.2437, 0.6586], ["O", 0.9389, 0.6127, 0.7389], ["O", 0.1966, 0.8474, 0.7107], ["O", 0.0495, 0.2885, 0.4665], ["O", 0.8473, 0.435, 0.4812], ["O", 0.5883, 0.2532, 0.8827], ["O", 0.7825, 0.7473, 0.6921], ["O", 0.25, 0.0801, 0.7103], ["Nb", 0.7392, 0.1229, 0.5223], ["O", 0.794, 0.1362, 0.7079], ["O", 0.7482, 0.1972, 0.8301], ["O", 0.478, 0.9847, 0.9076], ["O", 0.8819, 0.863, 0.9849], ["O", 0.3067, 0.0323, 0.9589], ["Si", 0.5397, 0.892, 0.532], ["O", 0.6043, 0.9254, 0.6405], ["Nb", 0.5189, 0.7873, 0.4477], ["O", 0.5249, 0.3715, 0.9525], ["O", 0.0147, 0.7703, 0.8743], ["O", 0.6724, 0.828, 0.8724], ["Nb", 0.5131, 0.9767, 0.9573], ["O", 0.677, 0.9572, 0.9615], ["O", 0.3353, 0.4732, 0.7901], ["O", 0.4297, 0.8862, 0.8233], ["O", 0.6806, 0.1777, 0.6468], ["O", 0.6473, 0.9393, 0.717], ["Nb", 0.4251, 0.3837, 0.8247], ["O", 0.7969, 0.8084, 0.7642], ["O", 0.7341, 0.4206, 0.9023], ["Nb", 0.842, 0.3128, 0.9291], ["O", 0.6035, 0.4485, 0.4432], ["O", 0.1808, 0.716, 0.4309], ["Nb", 0.9037, 0.6336, 0.6892], ["O", 0.9477, 0.9533, 0.7309], ["O", 0.0442, 0.6147, 0.8201], ["Nb", 0.6569, 0.7799, 0.7281], ["Nb", 0.2692, 0.925, 0.8094], ["O", 0.8336, 0.5002, 0.9633], ["O", 0.9971, 0.6326, 0.4942], ["O", 0.5784, 0.8156, 0.4956], ["Nb", 0.7216, 0.3525, 0.4593], ["O", 0.0345, 0.5076, 0.4364], ["O", 0.0399, 0.0628, 0.6524], ["O", 0.7073, 0.2202, 0.4271], ["O", 0.3537, 0.9285, 0.7601], ["Nb", 0.8774, 0.1044, 0.8462], ["O", 0.5127, 0.7504, 0.7018], ["O", 0.0631, 0.2117, 0.5917], ["Nb", 0.694, 0.0328, 0.6715], ["O", 0.182, 0.5059, 0.4923], ["O", 0.0911, 0.4268, 0.7728], ["O", 0.8734, 0.198, 0.8921], ["O", 0.8669, 0.9654, 0.8746], ["O", 0.366, 0.829, 0.4669], ["Nb", 0.1235, 0.1268, 0.4702], ["O", 0.3432, 0.632, 0.9378], ["O", 0.2016, 0.6116, 0.73], ["Nb", 0.1445, 0.6602, 0.48]]}, "structure_after_r2scan": {"lattice_angstrom": [[11.361, 0.0, 0.0], [0.0, 11.361, 0.0], [0.0, 0.0, 36.201]], "sites_fractional": [["Ge", 0.98, 0.9739, 0.3941], ["Ge", 0.282, 0.2725, 0.3982], ["Ge", 0.9753, 0.4784, 0.3954], ["Ge", 0.2635, 0.7519, 0.3875], ["Ge", 0.4904, 0.9654, 0.3872], ["Ge", 0.7661, 0.2698, 0.3818], ["Ge", 0.4838, 0.4934, 0.4056], ["Ge", 0.7654, 0.7779, 0.3883], ["Ge", 0.1255, 0.37, 0.3584], ["Ge", 0.3805, 0.1292, 0.3568], ["Ge", 0.1276, 0.8775, 0.3536], ["Ge", 0.3774, 0.6072, 0.3535], ["Ge", 0.615, 0.3905, 0.3537], ["Ge", 0.8838, 0.1197, 0.3527], ["Ge", 0.6305, 0.8745, 0.346], ["Ge", 0.8775, 0.6265, 0.3556], ["Ge", 0.0062, 0.25, 0.3147], ["Ge", 0.2521, 0.0062, 0.3153], ["Ge", 0.0017, 0.7497, 0.3148], ["Ge", 0.245, 0.4938, 0.3146], ["Ge", 0.502, 0.2519, 0.3148], ["Ge", 0.7543, 0.005, 0.3117], ["Ge", 0.496, 0.7417, 0.3134], ["Ge", 0.7508, 0.5048, 0.3145], ["Ge", 0.125, 0.125, 0.2746], ["Ge", 0.375, 0.375, 0.2746], ["Ge", 0.125, 0.625, 0.2746], ["Ge", 0.375, 0.875, 0.2746], ["Ge", 0.625, 0.125, 0.2746], ["Ge", 0.875, 0.375, 0.2746], ["Ge", 0.625, 0.625, 0.2746], ["Ge", 0.875, 0.875, 0.2746], ["Ge", 0.0, 0.0, 0.2354], ["Ge", 0.25, 0.25, 0.2354], ["Ge", 0.0, 0.5, 0.2354], ["Ge", 0.25, 0.75, 0.2354], ["Ge", 0.5, 0.0, 0.2354], ["Ge", 0.75, 0.25, 0.2354], ["Ge", 0.5, 0.5, 0.2354], ["Ge", 0.75, 0.75, 0.2354], ["Ge", 0.125, 0.375, 0.1961], ["Ge", 0.375, 0.125, 0.1961], ["Ge", 0.125, 0.875, 0.1961], ["Ge", 0.375, 0.625, 0.1961], ["Ge", 0.625, 0.375, 0.1961], ["Ge", 0.875, 0.125, 0.1961], ["Ge", 0.625, 0.875, 0.1961], ["Ge", 0.875, 0.625, 0.1961], ["Ge", 0.0, 0.25, 0.1569], ["Ge", 0.25, 0.0, 0.1569], ["Ge", 0.0, 0.75, 0.1569], ["Ge", 0.25, 0.5, 0.1569], ["Ge", 0.5, 0.25, 0.1569], ["Ge", 0.75, 0.0, 0.1569], ["Ge", 0.5, 0.75, 0.1569], ["Ge", 0.75, 0.5, 0.1569], ["Ge", 0.125, 0.125, 0.1177], ["Ge", 0.375, 0.375, 0.1177], ["Ge", 0.125, 0.625, 0.1177], ["Ge", 0.375, 0.875, 0.1177], ["Ge", 0.625, 0.125, 0.1177], ["Ge", 0.875, 0.375, 0.1177], ["Ge", 0.625, 0.625, 0.1177], ["Ge", 0.875, 0.875, 0.1177], ["Ge", 0.9993, 0.0022, 0.0755], ["Ge", 0.2391, 0.2612, 0.0798], ["Ge", 0.005, 0.4947, 0.0789], ["Ge", 0.2483, 0.7469, 0.0767], ["Ge", 0.4985, 0.0042, 0.0792], ["Ge", 0.7474, 0.2482, 0.0756], ["Ge", 0.4995, 0.4948, 0.0762], ["Ge", 0.7496, 0.7492, 0.0817], ["Ge", 0.1508, 0.4069, 0.0368], ["Ge", 0.3738, 0.1446, 0.0443], ["Ge", 0.1253, 0.8706, 0.0358], ["Ge", 0.3587, 0.6068, 0.036], ["Ge", 0.6156, 0.3651, 0.0337], ["Ge", 0.8764, 0.1312, 0.0335], ["Ge", 0.6236, 0.8687, 0.0434], ["Ge", 0.8745, 0.6249, 0.045], ["Ge", 0.0252, 0.2626, 0.0008], ["Ge", 0.2817, 0.993, 0.0078], ["Ge", 0.9694, 0.7596, 0.0021], ["Ge", 0.2863, 0.5172, 0.9615], ["Ge", 0.4575, 0.2659, 0.9903], ["Ge", 0.7631, 0.9668, 0.0018], ["Ge", 0.5177, 0.7266, 0.0022], ["Ge", 0.7339, 0.5241, 0.0054], ["O", 0.5964, 0.7968, 0.5668], ["Si", 0.1576, 0.2148, 0.7008], ["Nb", 0.7482, 0.3464, 0.6473], ["O", 0.2146, 0.0469, 0.8403], ["Nb", 0.0084, 0.4124, 0.4877], ["O", 0.6146, 0.996, 0.5317], ["O", 0.1996, 0.1749, 0.9086], ["O", 0.9517, 0.83, 0.7849], ["O", 0.2243, 0.327, 0.7193], ["O", 0.0409, 0.0304, 0.437], ["O", 0.1407, 0.5897, 0.8689], ["O", 0.6642, 0.2569, 0.4998], ["O", 0.1159, 0.1508, 0.9798], ["O", 0.5148, 0.1366, 0.9694], ["Nb", 0.8815, 0.6767, 0.7822], ["O", 0.4873, 0.6966, 0.6324], ["O", 0.9569, 0.5141, 0.9075], ["O", 0.5555, 0.9426, 0.4309], ["Si", 0.5826, 0.1987, 0.8442], ["O", 0.8537, 0.379, 0.4076], ["O", 0.8694, 0.8764, 0.4088], ["O", 0.5204, 0.4476, 0.7433], ["Si", 0.3027, 0.8749, 0.5005], ["O", 0.9903, 0.6706, 0.9618], ["O", 0.2452, 0.1834, 0.4375], ["O", 0.8359, 0.0285, 0.801], ["O", 0.092, 0.3592, 0.8741], ["O", 0.7362, 0.3968, 0.6035], ["Nb", 0.5029, 0.9073, 0.8616], ["O", 0.7519, 0.5597, 0.7825], ["Nb", 0.9079, 0.0985, 0.6962], ["O", 0.7666, 0.7112, 0.6292], ["O", 0.3988, 0.4259, 0.8727], ["O", 0.0066, 0.1637, 0.8381], ["O", 0.5042, 0.7783, 0.9529], ["O", 0.8074, 0.9992, 0.66], ["O", 0.6293, 0.6251, 0.9891], ["Si", 0.1519, 0.7248, 0.6911], ["Si", 0.857, 0.9276, 0.7707], ["Si", 0.4061, 0.6864, 0.6704], ["O", 0.8362, 0.5095, 0.6674], ["O", 0.1769, 0.7817, 0.8253], ["Nb", 0.6223, 0.7801, 0.6175], ["O", 0.6316, 0.6104, 0.7159], ["Si", 0.5486, 0.5, 0.702], ["Nb", 0.1874, 0.4689, 0.7462], ["O", 0.5027, 0.2725, 0.8142], ["Si", 0.2062, 0.9658, 0.7333], ["O", 0.8067, 0.0597, 0.481], ["O", 0.9057, 0.2608, 0.6489], ["O", 0.4042, 0.8888, 0.5327], ["O", 0.5539, 0.0604, 0.8441], ["O", 0.4618, 0.6222, 0.4343], ["Nb", 0.5484, 0.4127, 0.9069], ["O", 0.1257, 0.985, 0.7707], ["Si", 0.9896, 0.2002, 0.5495], ["Si", 0.8924, 0.6021, 0.937], ["O", 0.4261, 0.7723, 0.8842], ["O", 0.0229, 0.7046, 0.6702], ["O", 0.1694, 0.4691, 0.9331], ["O", 0.0646, 0.1243, 0.5194], ["O", 0.5488, 0.7275, 0.7698], ["O", 0.2671, 0.711, 0.6636], ["Si", 0.2285, 0.1639, 0.9522], ["Nb", 0.82, 0.7976, 0.8729], ["O", 0.4204, 0.9168, 0.9994], ["O", 0.8096, 0.6963, 0.9152], ["Si", 0.029, 0.1967, 0.6349], ["Nb", 0.5925, 0.5714, 0.7737], ["O", 0.312, 0.2698, 0.9673], ["O", 0.0233, 0.2007, 0.7171], ["O", 0.2633, 0.277, 0.8288], ["O", 0.7993, 0.7161, 0.8304], ["Si", 0.0815, 0.6926, 0.8438], ["O", 0.5296, 0.5811, 0.9106], ["O", 0.4255, 0.5521, 0.685], ["O", 0.5148, 0.5175, 0.8159], ["O", 0.3737, 0.3848, 0.4167], ["O", 0.6152, 0.4127, 0.6747], ["O", 0.7402, 0.2521, 0.9643], ["O", 0.989, 0.335, 0.5344], ["O", 0.6695, 0.728, 0.4227], ["Si", 0.0939, 0.4838, 0.8956], ["Si", 0.4462, 0.6925, 0.9199], ["O", 0.2422, 0.001, 0.4896], ["O", 0.9718, 0.3227, 0.9589], ["O", 0.1996, 0.7794, 0.5084], ["O", 0.401, 0.8328, 0.3954], ["Nb", 0.1551, 0.2075, 0.8588], ["O", 0.854, 0.1502, 0.5517], ["O", 0.1445, 0.2486, 0.6567], ["O", 0.8906, 0.6561, 0.7303], ["O", 0.1563, 0.8582, 0.7076], ["O", 0.0598, 0.277, 0.4655], ["O", 0.8414, 0.4304, 0.4807], ["O", 0.5532, 0.2569, 0.8841], ["O", 0.7375, 0.7864, 0.6923], ["O", 0.221, 0.0881, 0.7095], ["Nb", 0.7308, 0.111, 0.518], ["O", 0.7586, 0.1626, 0.7043], ["O", 0.7223, 0.2099, 0.8347], ["O", 0.4643, 0.9871, 0.9073], ["O", 0.8713, 0.8677, 0.985], ["O", 0.2906, 0.0347, 0.9589], ["Si", 0.5468, 0.8695, 0.531], ["O", 0.5993, 0.9287, 0.6351], ["Nb", 0.5221, 0.7777, 0.446], ["O", 0.5024, 0.3784, 0.9542], ["O", 0.9887, 0.767, 0.8686], ["O", 0.6515, 0.8426, 0.8679], ["Nb", 0.5053, 0.9801, 0.9565], ["O", 0.6687, 0.9632, 0.9613], ["O", 0.2905, 0.4734, 0.788], ["O", 0.4014, 0.8926, 0.8213], ["O", 0.6531, 0.1965, 0.6419], ["O", 0.6014, 0.9735, 0.7129], ["Nb", 0.3941, 0.3962, 0.8233], ["O", 0.7459, 0.838, 0.7639], ["O", 0.7108, 0.4181, 0.9038], ["Nb", 0.8279, 0.3189, 0.9315], ["O", 0.6002, 0.4414, 0.4411], ["O", 0.1848, 0.7147, 0.428], ["Nb", 0.8582, 0.6629, 0.6772], ["O", 0.9062, 0.9794, 0.7316], ["O", 0.0114, 0.624, 0.8099], ["Nb", 0.6143, 0.8106, 0.7249], ["Nb", 0.2407, 0.9259, 0.8069], ["O", 0.8162, 0.507, 0.9621], ["O", 0.9753, 0.7191, 0.4785], ["O", 0.5821, 0.7919, 0.4949], ["Nb", 0.7147, 0.347, 0.4589], ["O", 0.0333, 0.5118, 0.4394], ["O", 0.0136, 0.0687, 0.6544], ["O", 0.7102, 0.2196, 0.4255], ["O", 0.3216, 0.9264, 0.7569], ["Nb", 0.8524, 0.1122, 0.8485], ["O", 0.4684, 0.7791, 0.698], ["O", 0.0458, 0.197, 0.5907], ["Nb", 0.6645, 0.0576, 0.6694], ["O", 0.1202, 0.5244, 0.5033], ["O", 0.0502, 0.4386, 0.7624], ["O", 0.8552, 0.2008, 0.8954], ["O", 0.851, 0.967, 0.8738], ["O", 0.3727, 0.8256, 0.4655], ["Nb", 0.1336, 0.1131, 0.4701], ["O", 0.3216, 0.6478, 0.9364], ["O", 0.1695, 0.6207, 0.7218], ["Nb", 0.117, 0.6724, 0.4753]]}, "definitions": "The barrier for holes is the channel's valence edge less the insulator's, and that for electrons is the insulator's conduction edge less the channel's. By our own rule, the glass's valence edge passes over one filled level for every 20 anions, which in oxides usually puts it 0.2 to 0.7 eV under the highest, and with nitrogen can put it further. Its conduction edge passes over up to as many empty levels that are spread over fewer than ten atoms.", "run_times": ["r²SCAN and HSE06 on the channel's crystal in our DFT code (8 atoms): 44 s on 16 vCPUs (Intel Xeon).", "melt, quench and vibrations of the glass with PET-MAD, 6 runs (99 atoms): 994 to 1,351 s each on 4 vCPUs (Intel Xeon).", "r²SCAN relaxation of the glass in our DFT code, 6 runs (99 atoms): 236 to 1,451 s each on 16 vCPUs (AMD EPYC, Intel Xeon).", "levels of the glass in our DFT code, once with HSE06 and twice with dielectric-dependent PBE0, 6 runs (99 atoms): 234 to 504 s each on 16 vCPUs (AMD EPYC, Intel Xeon).", "melt and quench of the insulator on the channel with PET-MAD, 10 runs (236 atoms): 551 to 1,412 s each on 16 vCPUs (AMD EPYC, Intel Xeon).", "r²SCAN relaxation of the stack in our DFT code, 10 runs (236 atoms): 270 to 757 s each on 16 vCPUs (AMD EPYC, Intel Xeon)."]}